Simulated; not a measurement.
{"formula": "Y8IrS3", "space_group": "P6_3mc", "property": "Bader charges", "method": {"name": "r²SCAN+rVV10, with Bader's analysis of the density", "program": "our DFT code", "known_error": "In our tests on over 100 crystals, our DFT code's and VASP's mean charges of an element differed by 0.01 e in the median, and by about 0.3 e at most, in perchlorates, where our DFT code's match a calculation with all the electrons."}, "notes": ["Sites are numbered by element in the order of the structure's list, and are given only where an element's atoms differ by 0.05 e or more.", "A Bader charge is not an oxidation state: in a salt it's usually smaller, and in an alloy it also counts how the atoms share the space.", "Our own script averages the atoms' charges, and gives any maximum of the density on a bond between two like atoms of a non-metal or metalloid to those atoms.", "The values leave out spin–orbit coupling.", "The remaining notes are on the crystal's structure and ground state.", "r²SCAN+rVV10 can give a metal moments that are too large, or that the real one lacks, and can choose the wrong order."], "caution": "Some of these results are doubtful; see the notes after them.", "values": {"mean_charges_e": null}, "structure": {"cell": {"a": 7.626, "c": 12.822}, "sites": [["Y", "2a", 0, 0, 0], ["Y", "2b", "1/3", "2/3", 0.2365], ["Y", "6c", 0.1618, 0.8382, 0.7437], ["Y", "6c", 0.4994, 0.5006, 0.503], ["Ir", "2b", "1/3", "2/3", 0.629], ["S", "6c", 0.1691, 0.8309, 0.3711]], "relaxed_in": "r²SCAN+rVV10", "starting_structure": "a calculated one from the Alexandria database"}, "ground_state": {"method": "r²SCAN+rVV10", "program": "our DFT code", "energy_above_hull_meV_per_atom": 89, "magnetic_order": "ferromagnetic"}, "notes_on_the_results": {"notes": ["A run for this analysis departs from the ground state's: a moment differs by 0.47 μB. So one of the two isn't converged, or they are in different states. For that reason its figures, which follow, don't count as the crystal's values.", "Bader charges, in e, as each element's mean: Y +1.15, Ir −3.52 and S −1.77.", "The density has maxima away from the nuclei, whose 0.33 electrons per formula unit belong to no atom.", "Where an element's atoms differ, their charges by site are: Y1 +1.16, Y2 +0.85, Y3 +1.33 and Y4 +1.05.", "The atoms' regions have mean volumes, in Å³, of: Y 23.8, Ir 45.9 and S 27.8."]}, "run_times": {"this_property": ["Our DFT code, r²SCAN+rVV10 single point with Bader charges, 2 runs (24 atoms, 196 k-points, spin-polarised): 2.8 to 6.7 min each on 16 vCPUs."]}}